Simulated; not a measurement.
{"formula": "Zn2AlO2N", "space_group": "Cmc2_1", "property": "point defect", "of": {"defect": "O vacancy"}, "method": {"name": "DD-RSH-CAM supercell at one k-point, with the atoms held where r²SCAN left them after a search in PBEsol, and corrected for its size", "program": "VASP 6.6.1, with our DFT code for the band gap and the permittivities, and pydefect 0.10.1 for the correction", "known_error": "Seven anion vacancies' levels were 0.2 eV from measured ones on average."}, "notes": ["Charges from +2 to 0 were calculated, in a supercell of 72 atoms whose images lie 9.5 Å apart. There, at one mean-value k-point, away from Γ, VASP relaxed seven defect structures with PBEsol, and then, with r²SCAN, the best at each charge that the defect held. A relaxation stops, often at its first step in the second functional, once it is predicted to gain under 4 meV more in the first or 8 meV in the second, and that gain is counted. One that runs out of steps may have up to 50 meV left. The size correction (after Kumagai and Oba) uses a static permittivity of 8.0 to 10.1 by axis.", "The remaining notes are on the crystal's structure and ground state.", "The gap of an oxide of Zn, Cd, In or tetravalent Sn in r²SCAN is often half the real one."], "caution": "Some of these results are doubtful; see the notes after them.", "structure": {"cell": {"a": 9.463, "b": 5.531, "c": 5.169}, "sites": [["Zn", "8b", 0.1594, 0.1751, 0], ["Al", "4a", 0, 0.3406, 0.4963], ["O", "8b", 0.1551, 0.1761, 0.6045], ["N", "4a", 0, 0.3548, 0.1405]], "relaxed_in": "r²SCAN", "starting_structure": "a calculated one from the Alexandria database"}, "values": {"host_band_gap_eV": 4.41, "stable_charges": [2, 1, 0], "further_charges_may_be_stable": true, "transition_levels": [{"charges": "+2/+1", "above_valence_band_eV": 2.31, "below_conduction_band_eV": 2.1}, {"charges": "+1/0", "above_valence_band_eV": 2.41, "below_conduction_band_eV": 2.0}]}, "ground_state": {"method": "r²SCAN", "program": "our DFT code", "energy_above_hull_meV_per_atom": 10, "magnetic_order": "none"}, "notes_on_the_results": {"notes": ["VASP then ran DD-RSH-CAM on three of the defect's structures and on the perfect cell, with the atoms held. Those are the states that were stable in r²SCAN or might become so, and the hybrid hasn't tested any other charge. The valence-band top is the perfect cell's highest level, moved by r²SCAN's step from its k-point to the true top, and the gap of 4.4 eV is DD-RSH-CAM's by our DFT code. DD-RSH-CAM's share of exact exchange falls from 100% at short range to 24% at long range, which is the inverse of the crystal's electronic permittivity, and is half way between at 0.3 Å.", "As the Fermi level rises through the gap, the defect's charge goes from +2 to +1, then 0. (+2/+1) lies 2.31 eV above the valence-band top and 2.10 eV below the conduction-band bottom. (+1/0) lies 2.41 eV above the valence-band top and 2.00 eV below the conduction-band bottom. No negative state was found to be stable in the gap.", "Counting from the valence-band top, the study from r²SCAN's energies, in HSE06's gap of 3.3 eV, has (+2/0) at 1.53 eV. That puts (+2/0) 1.78 eV below HSE06's conduction-band bottom.", "At a charge of +2, its nearest Al (at first 1.81 Å away) moves about 0.4 Å outwards, and its 3 nearest Zn (at first 2.01 to 2.04 Å away) move about 0.35 Å outwards. At a charge of +1, with one unpaired electron, its nearest Al (at first 1.81 Å away) moves about 0.2 Å outwards, and its 3 nearest Zn (at first 2.01 to 2.04 Å away) move about 0.05 Å outwards. At a charge of 0, its nearest Al (at first 1.81 Å away) moves about 0.05 Å outwards, and its 3 nearest Zn (at first 2.01 to 2.04 Å away) move about 0.25 Å inwards.", "No run was made at a negative charge, since the search stops where PBEsol shows no level of the defect's own for more electrons, so such a state isn't ruled out.", "The charge +1 is stable by only 0.05 eV, which is within this method's error, so it may not be stable at all. In our tests on nine oxides of Zn, Cd or main-group metals, DD-RSH-CAM's gap was always wider than the measured one, by 0.7 eV on average. So this gap may be too wide, and levels may lie nearer one edge or both than is given."]}, "run_times": {"this_property": ["Our DFT code, r²SCAN DFPT permittivity and Born charges with their ground state (12 atoms, 120 k-points, further k-points of its own for the field's response): 18 s on 16 vCPUs (AMD EPYC).", "Our DFT code, RPA@r²SCAN dielectric matrix at one q-point with its ground state (12 atoms, 4 k-points, 1,214 empty bands, 150 eV screening cutoff): 14 s on 16 vCPUs (AMD EPYC).", "Our DFT code, DD-RSH-CAM single point (12 atoms, 105 k-points): 27 s on 16 vCPUs (AMD EPYC).", "Our DFT code, DD-RSH-CAM's screened stand-in single point with band energies (12 atoms, 105 k-points, bands at 4 k-points): 1.7 min on 16 vCPUs (AMD EPYC).", "Our DFT code, r²SCAN single point (12 atoms, 72 k-points): 8 s on 4 vCPUs (AMD EPYC).", "Our DFT code, HSE06 single point with band energies (12 atoms, 105 k-points, bands at 4 k-points): 80 s on 16 vCPUs (AMD EPYC).", "Our DFT code, r²SCAN single point with band energies (12 atoms, 126 k-points, bands at 4 k-points): 25 s on 4 vCPUs (Intel Xeon Platinum 8259CL).", "Our DFT code, r²SCAN DFPT Γ-point phonons, permittivity and Born charges with their ground state (12 atoms, 120 k-points, further k-points of its own for the field's response): 38 s on 16 vCPUs (AMD EPYC).", "pydefect, finite-size charge corrections, 8 runs: 2 to 3 s each on 4 vCPUs, summing to 17 s.", "Its runs, timed or not, include those on the perfect crystal, and the semilocal search for the defect's structures."]}}